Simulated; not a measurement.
{"formula": "KReOBr4", "space_group": "C2/m", "property": "relaxed structure and formation energy", "method": {"name": "r²SCAN+rVV10", "program": "dft", "known_error": "On layered crystals in our tests, it missed measured formation enthalpies by 0.08 eV per atom and volumes by 1.9% on average. Its competing phases and elements may have used any of our builds. Put on one zero, their energies agreed within 0.13 meV per atom in nine of ten, but about one magnetic run in fifty ended in another state."}, "notes": ["A learned potential took the relaxation's first steps, and DFT finished it. No distortion of lower symmetry was looked for, except any that an order of spins or orbitals brings, so the crystal may be unstable against one.", "The values with spin–orbit coupling rest on a further run, with no atom moved and the spins started along c. All the others leave it out.", "The hull is built from a list of measured and predicted phases of these elements, in the same method. Most of those were relaxed by a learned potential and then loosely by DFT, which in a few left the potential's cell as it was.", "In our tests the cohesive energies of 22 transition metals missed by 0.4 eV per atom on average, and a compound carries its elements' errors in proportion.", "The states at the Fermi level are averaged over about 0.1 eV.", "A label such as Br1 counts that element's sites, in the structure's order.", "The formation energy is relative to bcc K, hcp Re, O₂ molecules and solid Br₂.", "Our list of phases has no other structure of this formula, so none was compared.", "Without a U, r²SCAN+rVV10 can turn an insulating oxide or halide with moments into a metal.", "The magnetic orders were compared without spin–orbit coupling, which is strong on Re, and can change which is lowest.", "r²SCAN+rVV10 can give a metal moments that are too large, or that the real one lacks, and can choose the wrong order."], "structure": {"cell": {"a": 13.196, "b": 3.758, "c": 7.596, "beta": 107.45}, "sites": [["K", "2a", 0, 0, 0], ["Re", "2d", 0, 0.5, 0.5], ["O", "2c", 0, 0, 0.5], ["Br", "4i", 0.3555, 0, 0.1954], ["Br", "4i", 0.3609, 0, 0.6629]], "relaxed_in": "r²SCAN+rVV10", "before_relaxation": {"source": "a calculated one, made by putting other elements into a structure from the Materials Project or the Crystallography Open Database and relaxing it with the learned potential PET-OMat", "space_group": "C2/m", "cell": {"a": 14.18, "b": 3.8, "c": 7.893, "beta": 106.34}, "sites": [["K", "2a", 0, 0, 0], ["Re", "2d", 0, 0.5, 0.5], ["O", "2c", 0, 0, 0.5], ["Br", "4i", 0.3671, 0, 0.2086], ["Br", "4i", 0.3688, 0, 0.6591]]}}, "values": {"formation_energy_eV_per_atom": -1.14, "energy_above_hull_meV_per_atom": 18, "cohesive_energy_eV_per_atom": 3.67, "band_gap_eV": 0.0, "states_at_fermi_level_per_eV_per_atom": 0.07, "unenhanced_sommerfeld_coefficient_mJ_per_K2_per_mol_of_atoms": 0.16, "density_g_per_cm3": 5.18, "volume_Å3_per_atom": 25.67, "magnetic_order": "antiferromagnetic", "kind_of_order_is_decided_in_this_method": true, "net_moment_μB_per_formula_unit": 0.0, "formation_energy_with_spin_orbit_eV_per_atom": -1.132, "band_gap_with_spin_orbit_eV": 0.0, "states_at_fermi_level_with_spin_orbit_per_eV_per_atom": 0.08, "dimensions_of_bonding": 2, "is_polar": false, "nearest_neighbours_Å": {"Re–O": 1.88, "Re–Br": 2.5, "K–Br": 3.26}, "neighbours": {"K": "8 Br (4 at 3.26 and 4 at 3.33 Å) [KBr₈ cube]", "Re": "2 O at 1.88 Å (180° apart) and 4 Br (2 at 2.50 and 2 at 2.52 Å) [ReO₂Br₄ octahedron]", "O": "2 Re at 1.88 Å (180° apart)", "Br1": "1 Re at 2.52 Å and 2 K at 3.33 Å", "Br2": "1 Re at 2.50 Å and 2 K at 3.26 Å"}, "shortest_distances_of_other_pairs_Å": {"K–K": 3.76, "Re–Re": 3.76}, "lowest_mixture_of_other_formulas": [{"formula": "K2ReBr6", "space_group": "C2/m", "share_of_atoms": 0.643, "formation_energy_eV_per_atom": -1.178, "structure_is_from": "OQMD"}, {"formula": "ReO2Br2", "space_group": "I4/mmm", "share_of_atoms": 0.357, "formation_energy_eV_per_atom": -1.123, "structure_is_from": "OQMD"}], "energy_above_that_mixture_meV_per_atom": 18}, "notes_on_the_results": {"notes": ["Through its 2 O and 4 Br, Re shares corners with 2 Re (Re–O–Re 180°). That count leaves out K.", "The strongest bonds, judged by their lengths, form layers, and the shortest contact between those is Br–Br at 3.73 Å.", "Its electrons could fill whole bands, but these overlap the next by at least 1.29 eV."]}, "run_times": {"relaxation_and_ground_state": ["r²SCAN+rVV10 single point, 3 runs (7 atoms): from 10 s (144 k-points, light settings) to 16 s (144 k-points, spin-polarised, light settings) on 4 vCPUs (Intel Xeon), summing to 39 s.", "r²SCAN+rVV10 single point, 15 runs (spin-polarised, light settings): from 6 s (7 atoms, 144 k-points) to 17 s (28 atoms, 40 k-points) on 16 vCPUs (Intel Xeon), summing to 2.8 min.", "r²SCAN+rVV10 relaxation, 4 runs (spin-polarised): from 13 s (7 atoms, 225 k-points, 6 steps) to 34 s (14 atoms, 300 k-points, 4 steps) on 16 vCPUs (Intel Xeon), summing to 83 s.", "r²SCAN+rVV10 single point with band energies (14 atoms, 300 k-points, bands at 183 k-points, spin-polarised): 37 s on 16 vCPUs (Intel Xeon).", "r²SCAN+rVV10 single point with density of states (14 atoms, 54 k-points, 432-point k-mesh for the density of states, spin-polarised): 26 s on 16 vCPUs (Intel Xeon).", "r²SCAN+rVV10+SOC single point with density of states (14 atoms, 54 k-points, 432-point k-mesh for the density of states): 69 s on 16 vCPUs (Intel Xeon).", "Together these used 1.7 vCPU-hours."]}}